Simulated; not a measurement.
{"formula": "GdSF", "space_group": "P4/nmm", "property": "refractive index and optical absorption", "method": {"name": "r²SCAN by independent particles, moved to HSE06's gap, without excitons, local fields, phonons or spin–orbit coupling", "program": "dft", "known_error": "We have no test on magnets, and in our tests on 54 other crystals with direct gaps over 1.2 eV, it missed the refractive index measured below the gap by 3% on average."}, "notes": ["In a magnet one shift for all transitions is crude, and those within an ion's own shell, which colour many such crystals, are missing. r²SCAN misplaces the f levels of Gd, so the transitions from or to them are unreliable.", "The onsets share the error of HSE06's gap. In our tests on 150 semiconductors to which it gave 1 to 4 eV, HSE06 missed the measured gap by 0.3 eV on average, and was up to about 1 eV too narrow in ionic ones.", "The remaining notes are on the crystal's structure and ground state.", "The gap in r²SCAN is typically 20 to 30% too narrow, by our tests.", "r²SCAN can choose the wrong magnetic order, or give one to a crystal that really has none."], "values": {"refractive_index_at_long_wavelengths": 2.35, "electronic_permittivity": 5.53, "refractive_index_at_589_nm": 2.47, "refractive_index_at_589_nm_by_polarisation": {"across c": 2.55, "along c": 2.31}, "birefringence_at_long_wavelengths": 0.181, "birefringence_at_589_nm": 0.238, "abbe_number": null, "onset_of_direct_absorption_at_1_per_μm_eV": 2.73, "onset_above_band_gap_eV": 0.5, "onset_of_direct_absorption_at_10_per_μm_eV": 3.48, "direct_absorption_at_589_nm_per_μm": 0, "efficiency_of_an_ideal_solar_cell_0.5_μm_thick_by_direct_absorption_percent": 8.4}, "structure": {"origin_choice": 2, "cell": {"a": 3.836, "c": 6.859}, "sites": [["Gd", "2c", 0.25, 0.25, 0.2287], ["S", "2c", 0.25, 0.25, 0.6465], ["F", "2a", 0.75, 0.25, 0]], "relaxed_in": "r²SCAN", "starting_structure": "a measured one from the Crystallography Open Database"}, "ground_state": {"method": "r²SCAN", "program": "dft", "energy_above_hull_meV_per_atom": 0, "magnetic_order": "antiferromagnetic"}, "notes_on_the_results": {"notes": ["Every transition is moved up by 0.49 eV, which makes the least direct gap 2.24 eV, as in HSE06. That is also its band gap.", "The transition across r²SCAN's least direct gap is forbidden or nearly so: its Kane energy 2|p|²/m is under 0.01 eV. The first transition at that point whose mean Kane energy is 1 eV or more lies 1.56 eV higher.", "Direct absorption that is under 1 per μm, but can still matter in a thick piece, begins at the least direct gap of 2.24 eV.", "Some polarisation reaches 1 per μm at 2.62 eV, and at 3.35 eV all of them do, a spread of 0.73 eV. By axis, it is first reached at 2.63 eV across c and 3.35 eV along c.", "Up to 9 eV, the mean ε₂, smoothed, has a peak of 10 at 6.8 eV.", "The mean index rises by 0.1196 from 656 to 486 nm, for an Abbe number of 12.3, which doesn't count, since the crystal absorbs at or near those wavelengths.", "Sunlight (AM1.5G) offers 10.0 mA/cm² above the band gap of 2.24 eV, of which a film 500 nm thick on a mirror, with no reflection at its front, absorbs 4.8. With only the radiative loss of a perfect absorber with that gap, a film's efficiency would be 8.4%."]}, "run_times": {"this_property": ["HSE06 single point with band energies (12 atoms, 32 k-points, bands at 2 k-points, spin-polarised): 29 s on 16 vCPUs (AMD EPYC).", "PBEsol+U single point (12 atoms, 16 k-points, spin-polarised): 9 s on 4 vCPUs (AMD EPYC).", "HSE06 single point (12 atoms, 32 k-points, spin-polarised): 78 s on 16 vCPUs (AMD EPYC).", "r²SCAN single point with independent-particle optics, 2 runs (12 atoms, 250 k-points, spin-polarised): 28 s (1 k-point for the optics, 67 empty bands) and 7.8 min (90 empty bands) on 16 vCPUs (AMD EPYC).", "Together these used 2.7 vCPU-hours."]}}